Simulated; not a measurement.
{"formula": "Ca3Y2Si3O12", "space_group": "Ia-3d", "property": "relaxed structure and formation energy", "method": {"name": "r²SCAN", "program": "dft", "known_error": "On oxides and halides in our tests, it missed measured formation enthalpies by 0.07 eV per atom and volumes by 1% on average. Its competing phases and elements may have used any of our builds. Put on one zero, their energies agreed within 0.13 meV per atom in nine of ten, but about one magnetic run in fifty ended in another state."}, "notes": ["A learned potential took the relaxation's first steps, and DFT finished it. No distortion of lower symmetry was looked for, except any that an order of spins or orbitals brings, so the crystal may be unstable against one.", "The hull is built from a list of measured and predicted phases of these elements, in the same method. Most of those were relaxed by a learned potential and then loosely by DFT, which in a few left the potential's cell as it was.", "In our tests the cohesive energies of 22 transition metals missed by 0.4 eV per atom on average, and a compound carries its elements' errors in proportion.", "Our list of phases has no other structure of this formula, so none was compared.", "The relaxed crystal is itself among the listed phases, one from the Materials Project.", "The gap in r²SCAN is typically 20 to 30% too narrow, by our tests."], "structure": {"cell": {"a": 12.546}, "sites": [["Ca", "24c", 0.125, 0, 0.25], ["Y", "16a", 0, 0, 0], ["Si", "24d", 0.375, 0, 0.25], ["O", "96h", 0.0415, 0.0543, 0.6642]], "relaxed_in": "r²SCAN", "before_relaxation": {"source": "a calculated one from the Materials Project", "space_group": "Ia-3d", "cell": {"a": 12.691}, "sites": [["Ca", "24c", 0.125, 0, 0.25], ["Y", "16a", 0, 0, 0], ["Si", "24d", 0.375, 0, 0.25], ["O", "96h", 0.0414, 0.0534, 0.6641]]}}, "values": {"formation_energy_eV_per_atom": -3.436, "energy_above_hull_meV_per_atom": 19, "cohesive_energy_eV_per_atom": 6.56, "band_gap_eV": 4.49, "gap_is_direct": true, "least_direct_gap_eV": 4.49, "density_g_per_cm3": 3.86, "volume_Å3_per_atom": 12.34, "magnetic_order": "none", "dimensions_of_bonding": 3, "is_polar": false, "nearest_neighbours_Å": {"Si–O": 1.65, "Y–O": 2.23, "Ca–O": 2.45}, "neighbours": {"Ca": "8 O (4 at 2.45 and 4 at 2.56 Å)", "Y": "6 O at 2.23 Å [YO₆ octahedron]", "Si": "4 O at 1.65 Å [SiO₄ tetrahedron, angles 101 to 114°]", "O": "1 Si at 1.65 Å, 1 Y at 2.23 Å and 2 Ca at 2.45 and 2.56 Å"}, "shortest_distances_of_other_pairs_Å": {"Ca–Si": 3.14, "Ca–Y": 3.51, "Y–Si": 3.51, "Ca–Ca": 3.84, "Si–Si": 3.84}, "lowest_mixture_of_other_formulas": [{"formula": "CaY4Si3O13", "space_group": "P6_3", "share_of_atoms": 0.525, "formation_energy_eV_per_atom": -3.58, "structure_is_by_analogy": true}, {"formula": "Ca8Si5O18", "space_group": "Pbcn", "share_of_atoms": 0.388, "formation_energy_eV_per_atom": -3.312, "structure_is_from": "the Materials Project"}, {"formula": "Ca2SiO4", "space_group": "Pnma", "share_of_atoms": 0.087, "formation_energy_eV_per_atom": -3.327, "structure_is_from": "the Materials Project"}], "energy_above_that_mixture_meV_per_atom": 19}, "notes_on_the_results": {"notes": ["Through its 8 O, Ca shares edges with 4 Ca, 4 Y and 2 Si, and corners with 4 Si. Through its 6 O, Y shares edges with 6 Ca, and corners with 6 Si. Through its 4 O, Si shares edges with 2 Ca, and corners with 4 Ca and 4 Y.", "The formation energy is relative to fcc Ca, hcp Y (ferromagnetic in r²SCAN, unlike the real metal; the moments lower that metal by about 40 meV per Y atom), diamond Si and O₂ molecules.", "No moments survive from a start with parallel spins.", "The band gap is direct, at Γ."]}, "run_times": {"relaxation_and_ground_state": ["The learned potential PET-MAD, first guess at the structure, which DFT may not use (80 atoms): 16 s on 4 vCPUs (AMD EPYC).", "r²SCAN single point, 2 runs (80 atoms): 40 s (4×4×4 k-mesh) and 63 s (3×3×3 k-mesh, spin-polarised) on 4 vCPUs.", "r²SCAN relaxation (80 atoms, 3×3×3 k-mesh, 4 steps): 27 s on 4 vCPUs (Intel Xeon 6975P-C).", "r²SCAN single point with band energies, 2 runs (80 atoms, 3×3×3 k-mesh): 31 s (bands at 2 k-points) and 78 s (bands at 8 k-points) on 4 vCPUs (AMD EPYC).", "Together these used 17 vCPU-minutes."]}}